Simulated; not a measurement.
{"property": "binding energies and charge levels of a defect pair", "host": "zinc-blende GaAs", "formula": "GaAs", "space_group": "F-43m", "defect": "Si on a site of Ga next to a vacancy of Ga", "symbol": "Si_Ga–v_Ga", "method": "The defects' values and the gaps are calculated by DFT, and not measured. The main ones are the hybrid HSE06's, with r²SCAN's beside them where those were obtained. The program is the DFT code, a plane-wave PAW code, at 420 eV, with one mean-value k-point in each supercell. In every functional the cell is held at r²SCAN's lattice, and the host's sites and the distances between them are r²SCAN's. At each charge r²SCAN relaxed many starts in the small cell (sites, bonds made or broken, spins and random moves), and the best of those in the main cell. HSE06 then relaxed the best few at the charges that might be stable, with further starts where a carrier might settle on one atom. In the main cell the lowest states' energies add r²SCAN's change from that k-point to a 2×2×2 mesh. Charged cells have Kumagai and Oba's correction (Phys. Rev. B 89, 195205), by our own code, with the static permittivity. Band edges are the perfect crystal's in the same functional, a hybrid's from a coarse mesh plus r²SCAN's change to a fine one, and they aren't shifted to the measured gap. As a check of the size, r²SCAN's lowest structures were relaxed again in the large cell. There is no spin–orbit coupling, dispersion term or vibrational energy. Each run's spin is collinear and fixed. Open shells with no net spin were tried only on dangling bonds in a covalent crystal, or where some moments had turned over by themselves. Holes on separate anions were mostly tried only with parallel spins, so their net spin is undecided.", "known_error": "Against 60 measured levels of pairs, most of them in Si and none a deep one in an oxide, this method's HSE06 missed by 0.09 eV on average and by at most 0.42, so close levels or spins may be in the wrong order, and 14 of the 60 came out metastable or at or beyond a band's edge. Against 18 measured binding energies HSE06 missed by 0.21 eV on average and by at most 0.74, nearly always binding too strongly. Other functionals' values weren't checked against measurements. Levels in wide-gap oxides and nitrides are probably less sure, since they move with the share of exact exchange. The large cell moved about 95% of r²SCAN's levels and bindings by 0.09 eV or less, though it tends to move a layered host's further. Searching 61 defects again, with three times the random moves, found a lower state in HSE06 for 5 of them, by 0.2 to 0.5 eV, and at 7 of 183 stable charges.", "definitions": "The two parts are nearest neighbours of their kinds of site, and an interstitial lies beside its partner or on an atom beside it. A binding energy is the separate parts' energy less the pair's, so it's positive where they attract. At a fixed charge the parts share it in the cheapest way that their counted states allow, which may leave a hole (h⁺) or an electron (e⁻) to the crystal. At a given Fermi level each has its own stable charge, and electrons come and go at that level. A neutral defect is the lowest of its neutral state and its charged ones with their carriers given to the crystal, at the band's edge or self-trapped. Each charge has the lowest sites, shape and spin that were found for it, so a level may join states on unlike sites. Levels are thermodynamic. Stable charges, structures and unlabelled values are HSE06's. A level at or just beyond an edge is of a localised state, and may lie inside the real gap, above all where HSE06's is too narrow. Another functional's values are for the same charges, from its own valence band, and may lie outside its own gap. They're left out where no such state was obtained in it, or its lowest isn't counted. A state isn't counted if a carrier has over 30% of its weight spread on the far half of the atoms, so shallow, hydrogen-like levels are missing, and such a donor or acceptor shows as charged across the gap. Nor is one in which the host breaks down at an extreme charge, by joining its anions with more holes than the parts bring or by further atoms leaving their sites, though most that have a milder charge's shape do count, as do most pairs with v_O at +2. Such states weren't searched in full. A state's energy is its cell's less the perfect cell's, with its electrons exchanged at the valence band's top and no reservoir for its atoms. Its nearest atoms are in Å from its middle. An atom's moment is the spin in its share of the cell, which can be a neighbour's dangling bond's. A small v is a vacancy.", "notes_with_values_in_HSE06_unless_they_name_another_method": ["Some of these results are doubtful; see the notes after them."], "band_gap_eV": {"HSE06": 1.35, "r2SCAN": 0.96}, "binding_energies": {"at_fixed_charge": [{"reaction": "Si_Ga(+1) + v_Ga(-1) → Si_Ga–v_Ga(0)", "binding_eV": {"HSE06": 0.47, "r2SCAN": 0.44, "r2SCAN_in_the_large_cell": 0.49}}, {"reaction": "Si_Ga(+1) + v_Ga(-2) → Si_Ga–v_Ga(-1)", "binding_eV": {"HSE06": 0.69, "r2SCAN": 0.69, "r2SCAN_in_the_large_cell": 0.67}}, {"reaction": "Si_Ga(+1) + v_Ga(-3) → Si_Ga–v_Ga(-2)", "binding_eV": {"HSE06": 0.9, "r2SCAN": 0.88, "r2SCAN_in_the_large_cell": 0.86}}], "by_fermi_level_in_HSE06": [{"fermi_level": "the valence band's top", "reaction": "Si_Ga(+1) + v_Ga(0) + e⁻ → Si_Ga–v_Ga(0)", "binding_eV": {"HSE06": 0.2}}, {"fermi_level": "mid-gap", "reaction": "Si_Ga(+1) + v_Ga(-2) + e⁻ → Si_Ga–v_Ga(-2)", "binding_eV": {"HSE06": 0.88}}, {"fermi_level": "the conduction band's bottom", "reaction": "Si_Ga(+1) + v_Ga(-3) → Si_Ga–v_Ga(-2)", "binding_eV": {"HSE06": 0.9}}], "between_neutral_defects_in_HSE06": {"binding_eV": {"HSE06": 1.55}, "with_their_carriers_in_the_crystal": ["Si_Ga(+1)"]}, "further_apart_in_r2SCAN": {"charge": -2, "about": "Some pairings beyond nearest neighbours, on the nearest pair's kinds of site, each relaxed once at its spin, with no search. A negative energy means that it's bound more strongly.", "pairings": [{"sites_apart_Å": 5.67, "energy_above_the_nearest_pair_eV": {"r2SCAN": 0.25}}]}}, "stable_charges_in_HSE06": [0, -1, -2], "charge_transition_levels": [{"transition": "(0/-1)", "above_valence_band_eV": {"HSE06": 0.25, "r2SCAN": 0.1, "r2SCAN_in_the_large_cell": 0.16}, "below_conduction_band_in_HSE06_eV": 1.1}, {"transition": "(-1/-2)", "above_valence_band_eV": {"HSE06": 0.48, "r2SCAN": 0.35, "r2SCAN_in_the_large_cell": 0.36}, "below_conduction_band_in_HSE06_eV": 0.87}], "parts_alone": {"Si_Ga": {"stable_charges_in_HSE06": [1], "charge_transition_levels": []}, "v_Ga": {"stable_charges_in_HSE06": [0, -1, -2, -3], "charge_transition_levels": [{"transition": "(0/-1)", "above_valence_band_eV": {"HSE06": 0.27}, "below_conduction_band_in_HSE06_eV": 1.08}, {"transition": "(-1/-2)", "above_valence_band_eV": {"HSE06": 0.46, "r2SCAN": 0.35, "r2SCAN_in_the_large_cell": 0.33}, "below_conduction_band_in_HSE06_eV": 0.89}, {"transition": "(-2/-3)", "above_valence_band_eV": {"HSE06": 0.69, "r2SCAN": 0.54, "r2SCAN_in_the_large_cell": 0.55}, "below_conduction_band_in_HSE06_eV": 0.66}]}}, "states": [{"method": "HSE06, with r²SCAN's change to the finer mesh in its energy", "charge": 0, "stable_for_fermi_levels_eV": [0.0, 0.25], "net_spin_μB": 2, "structure": "One Si lies on a 4-fold site of Ga, with 4 As at 2.36 to 2.40 Å. A 4-fold site of Ga is empty, 3.96 Å from the Si. Its largest moments, in μB, are 0.55 on As, 0.50 on As and 0.10 on As.", "energy_eV": {"HSE06": 6934.856}, "of_which_Kumagai_Oba_correction_eV": 0, "nearest_atoms": ["Si -1.40 -0.03 1.40", "As 0.24 1.26 -2.66", "As 0.09 -1.17 -0.03", "As 2.77 1.40 -0.05", "As -2.82 -1.35 2.82", "As -0.07 1.40 2.80", "As -2.77 1.40 0.05", "As 2.80 -1.34 -2.83"], "next_state_found": {"method": "HSE06, with r²SCAN's change to the finer mesh in its energy", "higher_by_eV": {"HSE06": 0.02}, "net_spin_μB": 0, "structure": "One Si lies on a 4-fold site of Ga, with 4 As at 2.36 to 2.40 Å. A 4-fold site of Ga is empty, 3.97 Å from the Si. Its largest moments, in μB, are 0.55 on As and -0.49 on As. With opposed moments it may be a broken-symmetry stand-in, in which case the true spin state and the gaps to other spins may differ."}}, {"method": "HSE06, with r²SCAN's change to the finer mesh in its energy", "charge": -1, "stable_for_fermi_levels_eV": [0.25, 0.48], "net_spin_μB": 1, "structure": "One Si lies on a 4-fold site of Ga, with 4 As at 2.35 to 2.41 Å. A 4-fold site of Ga is empty, 3.98 Å from the Si. Its largest moments, in μB, are 0.44 on As and 0.10 on As.", "energy_eV": {"HSE06": 6935.102}, "of_which_Kumagai_Oba_correction_eV": 0.15, "nearest_atoms": ["Si -1.41 -1.40 0.04", "As 0.20 2.64 -1.28", "As 2.72 2.64 1.19", "As 0.08 0.05 1.14", "As 2.79 0.10 -1.35", "As -2.82 -2.83 1.34", "As -0.06 -2.79 -1.39", "As -2.77 -0.05 -1.41"]}, {"method": "HSE06, with r²SCAN's change to the finer mesh in its energy", "charge": -2, "stable_for_fermi_levels_eV": [0.48, 1.35], "net_spin_μB": 0, "structure": "One Si lies on a 4-fold site of Ga, with 4 As at 2.35 to 2.41 Å. A 4-fold site of Ga is empty, 3.97 Å from the Si.", "energy_eV": {"HSE06": 6935.583}, "of_which_Kumagai_Oba_correction_eV": 0.455, "nearest_atoms": ["Si 1.40 1.40 0.04", "As -2.65 -0.18 -1.26", "As -0.17 -2.66 -1.28", "As -2.66 -2.65 1.22", "As -0.07 -0.06 1.16", "As 2.83 2.83 1.34", "As 0.05 2.78 -1.41", "As 2.78 0.05 -1.41"]}], "search": {"charges_tried": [-4, -3, -2, -1, 0, 1, 2, 3, 4], "r2SCAN_relaxations_in_the_small_cell": 492, "r2SCAN_relaxations_in_the_main_cell": 59, "HSE06_relaxations": 9}, "host_crystal": {"lattice": "relaxed in r²SCAN", "primitive_cell_Å": ["2.8335 -2.8335 0.0000", "-2.8335 0.0000 -2.8333", "2.8335 2.8335 0.0000"], "atoms_Å": ["Ga 0.0000 0.0000 0.0000", "As 1.4167 -1.4167 -1.4167"], "static_permittivity_in_r2SCAN_xx_yy_zz": [13.6, 13.6, 13.6], "supercells": {"small": {"atoms": 64, "nearest_image_Å": 11.3}, "main": {"atoms": 216, "nearest_image_Å": 17.0, "matrix": [[3, 6, 3], [3, 0, 3], [3, 0, -3]], "k_point": [0.23, -0.23, -0.25]}, "large": {"atoms": 440, "nearest_image_Å": 23.7}}}, "notes_on_the_results": {"notes_with_values_in_HSE06_unless_they_name_another_method": ["Si_Ga–v_Ga(0) has another spin within 0.1 eV, so its spin is undecided.", "v_Ga(0) has another spin within 0.1 eV, so its spin is undecided.", "In r²SCAN, at some Fermi levels, the atoms of v_Ga are lower as another defect of charge +1, which isn't counted. There: One As lies on a 4-fold site of Ga, with 3 As at 2.49 Å. A 4-fold site of As is empty, 2.30 Å from the As."]}, "run_times": ["search of many r²SCAN relaxations, four at a time, in the small cell, 14 runs (63 to 64 atoms): 1,030 to 3,523 s each on 16 vCPUs (AMD EPYC).", "r²SCAN relaxation, in the main cell: 72 s on 32 vCPUs (AMD EPYC).", "r²SCAN relaxation, in the main cell, 60 runs: 7 to 20 s each on one H100.", "HSE06 band edges, in the primitive cell (2 atoms): 15 s on 32 vCPUs (AMD EPYC).", "r²SCAN band edges, in the primitive cell, 2 runs (2 atoms): 6 to 25 s each on 32 vCPUs (AMD EPYC).", "HSE06 relaxation, in the main cell, 10 runs: 16 to 73 s each on one H100.", "r²SCAN single point, in the main cell on 2×2×2 k-points: 273 s on 32 vCPUs (AMD EPYC).", "r²SCAN single point, in the main cell on 2×2×2 k-points, 17 runs: 10 to 22 s each on one H100.", "r²SCAN single point, in the main cell, 6 runs: 5 to 8 s each on one H100.", "r²SCAN relaxation, in the large cell, 5 runs: 14 to 44 s each on one H100."]}